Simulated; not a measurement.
{"formula": "Pd8AlTe2", "space_group": "C2/m", "property": "orbital make-up of the electronic states", "method": {"name": "r²SCAN, with Löwdin's projections of the states", "program": "our DFT code", "known_error": "In our tests on 61 crystals, our DFT code and VASP agreed within 0.05 eV on a centre and 1 point on a share nine times in ten, but another choice of orbitals often changes a share by 10 to 60% of itself, and typically moves a centre by 0.1 eV, or by 0.3 for an early metal's d and 0.7 for a metal's p."}, "notes": ["Our DFT code projects the states on free atoms' orbitals, made orthogonal by Löwdin's method, and our own script averages over energy, so counts and shares are approximate.", "A shell's centre is the mean energy of the middle 80% of its filled states, over all its element's atoms, and its marks are the means around their 10% and 90% points. Its count includes its share of the bonds, so a formally empty shell has one too.", "Energies are from the Fermi level, and states are counted down to −12 eV, or −17 for Al 3p, Te 5s and Te 5p. A shell may have gaps between its marks, so its centre is a mean and needn't be a level. Weight in a distant band can pull a mark far out, and the centre too.", "Densities of states are of both spins, and are converged to about 5%, except beside narrow peaks and in dips. Those at the Fermi level are averaged over about 0.1 eV, so beside a steep edge they take in its tail.", "The rest of the states lies in shells that aren't named, such as most elements' outer s, or in no orbital, as between the atoms. Most metals' empty p shells aren't projected on, so their neighbours' counts and shares take in part of that weight.", "These states are calculated without spin–orbit coupling, which would split Te 5p."], "structure": {"cell": {"a": 14.298, "b": 4.238, "c": 6.586, "beta": 113.89}, "sites": [["Pd", "4i", 0.0848, 0, 0.431], ["Pd", "4i", 0.1681, 0, 0.9414], ["Pd", "4i", 0.3209, 0, 0.7354], ["Pd", "4i", 0.4711, 0, 0.184], ["Al", "2a", 0, 0, 0], ["Te", "4i", 0.3251, 0, 0.3305]], "relaxed_in": "r²SCAN", "starting_structure": "a calculated one from the Alexandria database"}, "values": {"filled_shells": {"Pd 4d": {"electrons_per_atom": 9.3, "centre_eV": -2.87, "lower_mark_eV": -4.9, "upper_mark_eV": -1.2}, "Al 3p": {"electrons_per_atom": 2.0, "centre_eV": -3.63, "lower_mark_eV": -5.7, "upper_mark_eV": -0.8}, "Te 5s": {"electrons_per_atom": 1.7, "centre_eV": -12.76, "lower_mark_eV": -13.5, "upper_mark_eV": -5.3}, "Te 5p": {"electrons_per_atom": 4.0, "centre_eV": -5.11, "lower_mark_eV": -6.8, "upper_mark_eV": -1.0}}, "states_at_the_fermi_level_per_eV_per_atom": 0.36, "mean_states_per_eV_per_atom_in_ranges_from_the_fermi_level": {"−1.5 to 0 eV": 0.86, "−0.3 to 0 eV": 0.42, "0 to 0.3 eV": 0.33, "0 to 1.5 eV": 0.33}, "shares_at_the_fermi_level_percent": {"Pd 4d": 53, "Te 5p": 25, "Al 3p": 7, "Te 5s": 2, "the rest": 13}, "states_at_the_fermi_level_per_eV_per_atom_of_its_element": {"Pd 4d": 0.27, "Al 3p": 0.27, "Te 5s": 0.048, "Te 5p": 0.5}}, "ground_state": {"method": "r²SCAN", "program": "our DFT code", "energy_above_hull_meV_per_atom": 24, "magnetic_order": "none"}, "notes_on_the_results": {"notes": ["Within 1.5 eV of the Fermi level the density of states, per eV and atom and averaged over about 0.1 eV, is highest (1.60) at −1.30 eV. Within 1.5 eV of the Fermi level it is lowest (0.24) at the upper end of that range."]}, "run_times": {"this_property": ["Our DFT code, r²SCAN single point with density of states (11 atoms, 486 k-points, 2,816-point k-mesh for the density of states): 67 s on 16 vCPUs (AMD EPYC)."]}}